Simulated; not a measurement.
{"formula": "K4Er3ScO8", "space_group": "R-3m", "property": "point defect", "of": {"defect": "Er on K's site", "site": ["K", "3a", 0, 0, 0]}, "method": {"name": "HSE06 supercell at one k-point, with the atoms held where r²SCAN left them after a search in PBEsol, and corrected for its size, with the 4f electrons of Er held in the core, as many as Er³⁺ has", "program": "VASP 6.6.1, with our DFT code for the band gap and the permittivities, and pydefect 0.10.1 for the correction", "known_error": "This sort of defect wasn't checked systematically, but donors' levels deeper than 0.1 eV were 0.3 eV from measured ones on average, and anion vacancies' 0.5 eV; any level at which the 4f shell of Er gains or loses an electron is missing, and so is any charge that needs one."}, "notes": ["Charges from +2 to 0 were calculated, in a supercell of 64 atoms whose images lie 9.9 Å apart. There, at one mean-value k-point, away from Γ, VASP relaxed twelve defect structures with PBEsol, and then, with r²SCAN, the best at each charge that the defect held. A relaxation stops, often at its first step in the second functional, once it is predicted to gain under 4 meV more in the first or 8 meV in the second, and that gain is counted. One that runs out of steps may have up to 50 meV left. The size correction (after Kumagai and Oba) uses a static permittivity of 8.7 to 18.5 by axis. Of two sites it is on the one that is lowest at a charge of +2, by 0.27 eV in PBEsol. Its other charges were started only there, and on another site its levels may differ.", "Only the nearest neighbours are listed, so longer bonds may be left out.", "The remaining notes are on the crystal's structure and ground state.", "Er is calculated as trivalent, with its 4f electrons held in the core, so their moment and levels are left out. Its PAW file is pslibrary's, regenerated with an added f projector that was set by agreement with VASP.", "The gap in r²SCAN is usually too narrow, but the 4f levels that are left out, above all Pr's and Tb's, can really lie inside a wide gap, and make the real one narrower still."], "caution": "Some of these results are doubtful; see the notes after them.", "structure": {"cell": {"a": 6.724, "c": 18.493}, "sites": [["K", "3a", 0, 0, 0], ["K", "9e", 0.5, 0, 0], ["Er", "9d", 0.5, 0, 0.5], ["Sc", "3b", 0, 0, 0.5], ["O", "6c", 0, 0, 0.2285], ["O", "18h", 0.1617, 0.8383, 0.5607]], "relaxed_in": "r²SCAN", "starting_structure": "a calculated one from the Alexandria database"}, "values": {"host_band_gap_eV": 5.5, "stable_charges": null, "transition_levels": [{"charges": "+2/+1", "above_valence_band_eV": null, "below_conduction_band_eV": null}, {"charges": "+1/0", "above_valence_band_eV": null, "below_conduction_band_eV": null}]}, "ground_state": {"method": "r²SCAN", "program": "our DFT code", "energy_above_hull_meV_per_atom": 11, "magnetic_order_without_4f_moments": "none"}, "notes_on_the_results": {"notes": ["VASP then ran HSE06 on two of the defect's structures and on the perfect cell, with the atoms held. Those are the states that were stable in r²SCAN or might become so, and the hybrid hasn't tested any other charge. The valence-band top is the perfect cell's highest level, moved by r²SCAN's step from its k-point to the true top, and the gap of 5.5 eV is HSE06's by our DFT code. The 4f electrons of Er are held in the core, so any band edge, level or trapping that they would bring is left out.", "As the Fermi level rises through the gap, the defect's charge seems to go from +2 to +1, then 0. (+2/+1) isn't settled: at a charge of +1, the study in r²SCAN, with self-interaction taken out, traps its electron, and the hybrid binds it less than that study does, and by under 0.6 eV if at all, on a structure from that study. (+1/0) isn't settled: at a charge of +1, the study in r²SCAN, with self-interaction taken out, traps its electron, and the hybrid binds it less than that study does, and by under 0.6 eV if at all, on a structure from that study. It isn't known whether the defect can turn negative.", "Counting from the valence-band top, the study from r²SCAN's energies, in the same gap, has (+2/+1) at 4.35 eV; (+1/0) not settled. That study's energy at a charge of +1 isn't plain r²SCAN's, whose self-interaction tends to spread a carrier. The trapped electron's energy is taken from its orbital, as calculated in the same structure without that carrier.", "At a charge of +2, it has 6 O at 2.16 to 2.65 Å and 6 K at 3.51 Å, where K had 6 O at 2.80 Å and 6 K at 3.36 Å.", "With self-interaction taken out, the study in r²SCAN traps an electron 1.15 eV from the conduction-band bottom, at a charge of +1. Methods can differ by half an eV or more on such a carrier, even on one structure.", "These further numbers aren't settled. A state at a charge of +1 isn't counted, since a carrier is bound less than in r²SCAN with its self-interaction taken out. If it is counted, then by HSE06's own states, at +2 and +1, (+2/+1) lies 0.36 eV below the conduction-band bottom.", "HSE06 often makes so wide a gap too narrow, by a few tenths of an eV or, in the widest, by over 2 eV, so levels may lie further from one edge or both than is given, and one just inside the true gap may be missed."]}, "run_times": {"this_property": ["Our DFT code, r²SCAN single point (16 atoms, 50 k-points): 3 s on 4 vCPUs (AMD EPYC).", "Our DFT code, HSE06 single point with band energies (16 atoms, 25 k-points, bands at 1 k-point): 52 s on 16 vCPUs (Intel Xeon).", "Our DFT code, r²SCAN single point with band energies (16 atoms, 108 k-points, bands at 4 k-points): 19 s on 4 vCPUs (Intel Xeon).", "Our DFT code, r²SCAN DFPT Γ-point phonons, permittivity and Born charges with their ground state (16 atoms, 50 k-points, 72-point k-mesh for the field's response in a reduced basis): 8.0 min on 16 vCPUs (Intel Xeon).", "pydefect, finite-size charge corrections, 23 runs: 1 to 9 s each on 4 vCPUs (AMD EPYC), summing to 95 s.", "Its runs, timed or not, include those on the perfect crystal, and the semilocal search for the defect's structures."]}}